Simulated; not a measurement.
{"formula": "Sc2V4Al3C3", "space_group": "C2/c", "property": "magnetic ground state among collinear orders", "method": {"name": "r²SCAN", "program": "dft", "known_error": "On metals of V to Ni other than oxides and halides in our tests, it told rightly whether a magnet has a net moment or is an antiferromagnet in 82 of 96, made strong magnets' net moments 14% too large on average, and gave moments to 13 of 22 that have no magnetic order. Its competing phases and elements may have used any of our builds. Put on one zero, their energies agreed within 0.13 meV per atom in nine of ten, but about one magnetic run in fifty ended in another state."}, "notes": ["The moments are spins alone, and a site's is that within a sphere whose radius is about 0.4 of its atom's shortest bond.", "A label such as V1 counts that element's sites, in the structure's order.", "The polarisation is averaged over about 0.1 eV.", "Moments that are too large can reverse the polarisation's sign, as they do in iron.", "In our tests r²SCAN made most magnetic metals' net moments too large, a few by over half. A weak moment can be several times too large, and even a large one may not be real."], "caution": "Some of these results are doubtful; see the notes after them.", "values": {"magnetic_order": "ferromagnetic", "kind_of_order_is_decided_in_this_method": false, "net_moment_μB_per_formula_unit": 0.73, "magnetisation_T": 0.053, "site_moments_μB": {"Sc": 0.03, "V1": 0.1, "V2": 0.1}, "spin_polarisation_at_fermi_level_percent": 14, "list_of_orders": [{"order": "parallel spins", "energy_meV_per_magnetic_atom": 0}, {"order": "no moments", "energy_meV_per_magnetic_atom": 1.1}]}, "structure": {"cell": {"a": 9.164, "b": 5.286, "c": 13.518, "beta": 103.43}, "sites": [["Sc", "8f", 0.0409, 0.0792, 0.8895], ["V", "8f", 0.1089, 0.4044, 0.0746], ["V", "8f", 0.2308, 0.4228, 0.4255], ["Al", "4e", 0, 0.427, 0.25], ["Al", "8f", 0.2449, 0.1591, 0.2516], ["C", "4c", 0.25, 0.25, 0], ["C", "8f", 0.0869, 0.2606, 0.5]], "relaxed_in": "r²SCAN", "starting_structure": "a calculated one from the Open Quantum Materials Database"}, "ground_state": {"method": "r²SCAN", "program": "dft", "energy_above_hull_meV_per_atom": 0}, "notes_on_the_results": {"notes": ["By their coarse meshes of k-points, the list's energies can be several meV off.", "The magnetic order is undecided, since the lowest states are too close to rank with confidence. One of them has no moments, and the values are for another. DFT often gives a metal weak moments that the real one lacks, so this one's may not be real.", "This is the lowest state found from nine collinear starts. The list's distances and energies, per V, are from rougher runs with fewer k-points, on the structure relaxed from parallel spins. With the full k-points, and relaxed only where that promised a gain, the best other state lies 0.7 meV per V higher."]}}